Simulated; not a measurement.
{"title": "Selective deposition: H₂ [hydrogen] on what MoOF₄ [tetrafluorooxomolybdenum] leaves on TiN(111), with a full layer of O in the places of the next N, and H on one O in three", "notation": "A star marks what is bound to the surface. Where an atom is called the face's, it may be the fragment's.", "series": [{"series": "Selective deposition: H₂ [hydrogen] on what MoOF₄ [tetrafluorooxomolybdenum] leaves on each surface", "what_changes": "the surface"}, {"series": "Selective deposition: H₂ [hydrogen] on what each precursor leaves on TiN(111), with a full layer of O in the places of the next N, and H on one O in three", "what_changes": "the precursor"}, {"series": "Selective deposition: each co-reactant on what MoOF₄ [tetrafluorooxomolybdenum] leaves on TiN(111), with a full layer of O in the places of the next N, and H on one O in three", "what_changes": "the co-reactant"}], "method": {"slab": "The slab was cut from the bulk crystal, with 7 atomic layers, of which 4 are Ti. The lowest 3 are held at the bulk's places. A held layer of O covers its back. It carries the product of the fastest first reaction that was found, O–H* + MoOF₄ → O–MoOF₃* + HF. For this record DFT relaxed all but the 48 held atoms of the slab's 116 (MoTi₄₈N₃₆H₃O₂₅F₃), in a periodic cell of 10.35 by 10.35 Å at 120° (0.93 nm²) that is 27.5 Å high.", "dft": "Plane-wave PAW DFT, with a cutoff of 570 eV (around which the plane waves fade out), a 3×3 mesh of k-points shifted from Γ by 0.5 and 0.5 of a step, Gaussian smearing of 0.2 eV and a dipole correction. Each gas is one molecule in a box, at the same cutoff. Structures were converged on r²SCAN+rVV10's own forces, to 0.03 eV/Å unless a doubt says otherwise, by our optimiser, in which a learned potential only chooses the next point. Each energy is then a single point with a search for lower electronic states, magnetic ones included. The values in optB88-vdW, rev-vdW-DF2 and RPBE are such single points on r²SCAN+rVV10's structures, and not those methods' own minima or saddles. RPBE has no dispersion term, so can put a state that dispersion binds, as it does a large adsorbed molecule, far too high.", "search_for_poses": "The bound state is the lowest unreacted one that the searches for reactions met, so only places near the reacting sites were tried.", "search_for_reactions": "The sorts of reaction were chosen by rule, from the molecule's groups and the face's sites. Each was searched with the potential PET-MAD (PET-MAD-S 1.6, learned from r²SCAN without spin), with D3(BJ) added, from many docked starts at a few sites of each kind, by climbing from half-made bonds and by driving them. DFT followed the likeliest paths of the likeliest sorts, going by their tops and by how firmly their products are held. A product is its own path's, and a lower one may lie at another site. A saddle has a negative curvature in DFT, and was followed down on both sides. No barrier was searched for between the gas, the bound state and a path's own start. A lower path, or another reaction altogether, may exist.", "warnings": "The optimiser's points go through the program's interface for dynamics, which can warn of a trajectory's energy whenever the search jumps to an unrelated structure. A real change of electronic state at a given structure shows against its single point, and is then listed as a doubt.", "states": "All of these are r²SCAN+rVV10's, unless a key names another method. An atom's number is its place in the cell, and a bonded neighbour is any atom within about 1.3 times the sum of the covalent radii, which at a saddle can be a mere contact. Energies count from the surface before the step, with any arriving gas far away. An imaginary wavenumber is from DFT's curvature along a direction that the optimiser's model gave, so its size is a lower limit. Atoms' moments are Hirshfeld's. Where a molecule has no bound empty level, its LUMO is a state of its box. The dipole is the whole cell's, and is positive where its positive end is on top. Lists of vibrations hold the other atoms still, and so can give a smaller imaginary one. Positions are those of the molecule and the atoms that hold it, with the vacuum along +z."}, "known_errors": ["This method's transition states missed our check against measurements: r²SCAN+rVV10 put 18 of 19, mostly of small molecules on silicon and metals, lower against the gas than experiments do, and was off by 0.38 eV on average (76% of their mean size, or 3.7 decades in a rate at 250 °C), and rev-vdW-DF2 by 0.30 eV (59%). A second check judged r²SCAN+rVV10's mean errors by pass marks that we fixed beforehand. Its measurements are mostly of small molecules, and its desorptions mostly of weakly bound ones, near 200 K. The 55 free-energy barriers to desorption from metals were 22% off, mostly too high, which passes, but is no better than guessing one value for all (rev-vdW-DF2 was 30% off, mostly too low, and misses). Without Au and Ag r²SCAN+rVV10's error is 32%, which would miss. The 31 on bare oxides and graphite were 18% off, which passes (rev-vdW-DF2 was 29% off, and misses). The 20 prefactors of desorption were 1.5 decades off, mostly too high, which only just passes, but is no better than guessing one value for all. The 16 free-energy barriers to a first reaction on metals were 26% off, mostly too low, which misses (rev-vdW-DF2 was 26% off, mostly too low, and misses). The 14 free-energy barriers to a layer's decomposition on metals were 51% off, mostly too high, which misses, and is no better than guessing one value for all (rev-vdW-DF2 was 50% off, and misses). The worst was four times too high, in a perfect layer that left its fragments no free site, and 3 more layers gave no value. The 10 chances that a precursor reacts at a collision were 4.2 decades off, too high in 8, which misses, and is no better than guessing one value for all (rev-vdW-DF2 was 4.0 decades off, too high in 8, and misses). About half of those references are our estimates from the dose that saturates a face, whereas the calculation is for its best site. The 12 chances that H₂ or CH₄ reacts at a collision with a metal were 1.6 decades off, too high in 12, which passes (rev-vdW-DF2 was 1.0 decades off, too high in 10, and passes). The 43 full layers' densities were 27% off, which misses. On metals the outcome was right for 42 of 43 molecules that react on heating, and 18 of 27 that leave whole, which misses. Another 5 of its slowest cases hadn't ended. No rate was checked for a precursor of Mo, Ru or Hf, on a native oxide, or for any precursor on a layer.", "In r²SCAN+rVV10, 39 bound states moved by 0.02 eV on average (1% of the binding), and by 0.2 eV at most. The tops of 34 fastest reactions moved by 0.11 eV (11% of the barrier): four were lower by 0.1 to 0.5 eV, and three were higher, the worst by 0.8 and 1.2 eV. Once a slower reaction's top fell by 0.5 eV, which made it the fastest. Both searches share their potentials and their rules for sites, so they can miss the same path.", "Outside the rates, energies are electronic ones, extrapolated to no smearing, with no zero-point, thermal or entropy terms and no spin–orbit coupling. They hold for this slab and coverage, and the slab's size wasn't varied for this case.", "The face is one ideal slab, without steps, defects or impurities other than any that its description names, and it carries one such molecule in each cell.", "These are calculated steps on ideal slabs, and no forecast of whether or where a film grows, even where the methods agree. A rule that we built on such steps called 22 of 50 published cases of selective deposition rightly (44%), where always saying “no selectivity” gets 25.", "Our oxidised TiN ends in a closed, ordered layer, in which each O is bonded to three Ti, with no terminal OH or open Ti. In r²SCAN+rVV10 at 250 °C, eight inhibitors reacted 3 to 26 decades more slowly on it than on our amorphous TiO₂, so a real, disordered oxide on TiN may be far more reactive."], "doubts": ["The full, ordered layer is an idealised ending."], "binding": {"value": {"quantity": "adsorption energy, which is negative where it binds. With its sign turned it's the barrier to desorption, if none lies in the way of adsorption", "eV": {"r²SCAN+rVV10": -0.1, "optB88-vdW": -0.13, "rev-vdW-DF2": -0.11, "RPBE": -0.01}, "agreement": "The slab's 3 methods with dispersion agree on the sign, and span 0.03 eV, or 30% of r²SCAN+rVV10's value."}, "held_by": "no bond or hydrogen bond, going by distances", "shortest_distances_Å": {"its H to the face's H": 2.04}, "states": {"the surface alone": {"bonded_neighbours_Å": {"H89": "O88 0.97"}, "bader_charges_e": {"H89": 0.63}, "moments_muB": {"cell": 0.97, "H89": 0.0}, "work_function_eV": 5.72, "dipole_e_Å": 0.1}, "the free molecule": {"bonded_neighbours_Å": {"H117": "H118 0.74", "H118": "H117 0.74"}, "bader_charges_e": {"H117": 0.0, "H118": 0.0}, "homo_lumo_gap_eV": {"r²SCAN+rVV10": 10.91}}, "the bound molecule": {"bonded_neighbours_Å": {"H89": "O88 0.97", "H117": "H118 0.75", "H118": "H117 0.75"}, "bader_charges_e": {"H89": 0.63, "H117": 0.0, "H118": 0.02, "sum over the atoms from the gas": 0.01}, "moments_muB": {"cell": 0.97, "H89": 0.0, "H117": 0.0, "H118": 0.0}, "work_function_eV": 5.66, "dipole_e_Å": 0.13}}, "vibrations": {"method": "r²SCAN+rVV10, harmonic, with imaginary wavenumbers written as negative", "moving_atoms": "H2", "zero_point_energy_less_the_reactants_eV": 0.06, "wavenumbers_per_cm": [4355, 460, 246, 145, 70, 52]}, "positions_Å": "O88 5.17 11.94 15.37; H89 5.19 11.88 16.34; H117 5.41 10.98 18.18; H118 5.40 10.39 17.73"}, "reactions": [{"sort": "transfer of its hydrogen to the fragment's F", "equation": "MoOF₃* + H₂ → MoHOF₂* + HF", "reacting_bonds": {"where_the_path's_search_began": "at the grafted Mo, with the molecule's hydrogen going straight to the F", "bonds_to_form": ["H118–F115", "Mo112–H117"], "bonds_to_break": ["H117–H118"], "bonds_free_to_break_or_stay": ["Mo112–F115"]}, "outcome": "One saddle was found on the path.", "values": [{"quantity": "barrier, from the bound molecule to the highest saddle", "eV": {"r²SCAN+rVV10": 1.24, "optB88-vdW": 1.34, "rev-vdW-DF2": 1.29, "RPBE": 1.41}, "agreement": "The slab's 3 methods with dispersion span 0.10 eV, or 8% of r²SCAN+rVV10's value."}, {"quantity": "energy of the highest saddle, from the reactants apart", "eV": {"r²SCAN+rVV10": 1.14, "optB88-vdW": 1.21, "rev-vdW-DF2": 1.18, "RPBE": 1.4}, "agreement": "The slab's 3 methods with dispersion agree on the sign, and span 0.07 eV, or 6% of r²SCAN+rVV10's value. RPBE, without dispersion, has the same sign as r²SCAN+rVV10."}, {"quantity": "reaction energy with all the products on the surface, from the reactants apart", "eV": {"r²SCAN+rVV10": 0.85, "optB88-vdW": 0.91, "rev-vdW-DF2": 0.9, "RPBE": 1.0}, "agreement": "The slab's 3 methods with dispersion agree on the sign, and span 0.06 eV, or 7% of r²SCAN+rVV10's value. RPBE, without dispersion, has the same sign as r²SCAN+rVV10."}, {"quantity": "reaction energy with the by-product in the gas, from the reactants apart", "eV": {"r²SCAN+rVV10": 1.16, "optB88-vdW": 1.18, "rev-vdW-DF2": 1.12, "RPBE": 0.97}, "agreement": "The slab's 3 methods with dispersion agree on the sign, and span 0.06 eV, or 5% of r²SCAN+rVV10's value. RPBE, without dispersion, has the same sign as r²SCAN+rVV10."}, {"quantity": "desorption energy of the by-product, which includes the surface's relaxation afterwards, with no barrier searched for", "eV": {"r²SCAN+rVV10": 0.31, "optB88-vdW": 0.26, "rev-vdW-DF2": 0.22, "RPBE": -0.04}, "agreement": "The slab's 3 methods with dispersion agree on the sign, and span 0.09 eV, or 29% of r²SCAN+rVV10's value. RPBE, without dispersion, has the opposite sign to r²SCAN+rVV10."}], "states": [{"state": "the path's start", "is": "a minimum", "energy_eV": -0.03, "lengths_Å": {"H118–F115": 2.59, "Mo112–H117": 3.91, "H117–H118": 0.74, "Mo112–F115": 1.87}}, {"state": "the saddle", "is": "a saddle", "energy_eV": 1.14, "lengths_Å": {"H118–F115": 1.21, "Mo112–H117": 1.87, "H117–H118": 0.99, "Mo112–F115": 2.2}, "angles_deg": {"H117–H118–F115": 153, "Mo112–F115–H118": 63, "H118–H117–Mo112": 81, "F115–Mo112–H117": 62}, "imaginary_wavenumber_per_cm": 823, "bonded_neighbours_Å": {"Mo112": "O113 1.65, O97 2.09, H117 1.87, H118 1.98, F116 1.94, F114 1.94, F115 2.20", "F115": "H118 1.21, Mo112 2.20", "H117": "H118 0.99, Mo112 1.87", "H118": "H117 0.99, F115 1.21, Mo112 1.98"}, "bader_charges_e": {"Mo112": 2.52, "F115": -0.7, "H117": -0.34, "H118": 0.46}, "moments_muB": {"cell": 0.98, "Mo112": 0.86, "F115": 0.0, "H117": 0.01, "H118": 0.0}, "work_function_eV": 5.2, "dipole_e_Å": 0.37}, {"state": "the path's end", "is": "a minimum", "energy_eV": 0.85, "lengths_Å": {"H118–F115": 0.94, "Mo112–H117": 1.73, "H117–H118": 1.63, "Mo112–F115": 2.74}, "bonded_neighbours_Å": {"Mo112": "O113 1.65, O97 2.16, H117 1.73, F116 1.94, F114 1.94", "F115": "H118 0.94", "H117": "Mo112 1.73", "H118": "F115 0.94"}, "bader_charges_e": {"Mo112": 2.39, "F115": -0.75, "H117": -0.36, "H118": 0.71}, "moments_muB": {"cell": 0.98, "Mo112": 0.88, "F115": 0.0, "H117": 0.01, "H118": 0.0}, "work_function_eV": 5.02, "dipole_e_Å": 0.46}, {"state": "the surface after the step", "is": "a minimum", "lengths_Å": {"Mo112–H117": 1.69}, "bonded_neighbours_Å": {"Mo112": "O113 1.65, O97 2.16, H117 1.69, F116 1.94, F114 1.94", "H117": "Mo112 1.69"}, "bader_charges_e": {"Mo112": 2.34, "H117": -0.29}, "moments_muB": {"cell": 0.98, "Mo112": 0.89, "H117": 0.01}, "work_function_eV": 5.35, "dipole_e_Å": 0.29}, {"state": "the leaving gas", "is": "a molecule of HF", "lengths_Å": {"H118–F115": 0.92}, "bonded_neighbours_Å": {"F115": "H118 0.92", "H118": "F115 0.92"}, "bader_charges_e": {"F115": -0.72, "H118": 0.72}, "homo_lumo_gap_eV": {"r²SCAN+rVV10": 9.74}}], "vibrations_at_its_top": {"method": "r²SCAN+rVV10, harmonic, with imaginary wavenumbers written as negative", "moving_atoms": "H2FMoO", "zero_point_energy_less_the_reactants_eV": 0.11, "wavenumbers_per_cm": [1867, 1789, 1184, 1099, 1052, 522, 466, 321, 278, 182, 160, 159, 126, 88, -822]}, "positions_Å": {"the saddle": "O97 5.19 5.97 15.42; Mo112 5.13 6.00 17.52; O113 3.75 6.80 17.96; F114 6.42 7.45 17.45; F115 7.01 4.93 17.92; F116 4.55 4.15 17.46; H117 5.61 5.74 19.31; H118 6.38 5.30 18.88", "the surface after the step": "O97 5.18 5.97 15.41; Mo112 4.99 6.09 17.56; O113 3.65 6.88 18.10; F114 6.49 7.32 17.44; F116 4.68 4.18 17.45; H117 5.76 5.66 19.00"}}, {"sort": "transfer of its hydrogen to the fragment's O", "equation": "MoOF₃* + H₂ → MoHF₃(OH)*", "reacting_bonds": {"where_the_path's_search_began": "at the grafted Mo, with the molecule's hydrogen going straight to the O", "bonds_to_form": ["H118–O113", "Mo112–H117"], "bonds_to_break": ["H117–H118"]}, "outcome": "One saddle was found on the path.", "values": [{"quantity": "barrier, from the bound molecule to the highest saddle", "eV": {"r²SCAN+rVV10": 1.68, "optB88-vdW": 1.79, "rev-vdW-DF2": 1.72, "RPBE": 1.95}, "agreement": "The slab's 3 methods with dispersion span 0.11 eV, or 7% of r²SCAN+rVV10's value."}, {"quantity": "energy of the highest saddle, from the reactants apart", "eV": {"r²SCAN+rVV10": 1.57, "optB88-vdW": 1.66, "rev-vdW-DF2": 1.61, "RPBE": 1.93}, "agreement": "The slab's 3 methods with dispersion agree on the sign, and span 0.09 eV, or 6% of r²SCAN+rVV10's value. RPBE, without dispersion, has the same sign as r²SCAN+rVV10."}, {"quantity": "reaction energy with all the products on the surface, from the reactants apart", "eV": {"r²SCAN+rVV10": 0.7, "optB88-vdW": 0.79, "rev-vdW-DF2": 0.76, "RPBE": 1.18}, "agreement": "The slab's 3 methods with dispersion agree on the sign, and span 0.09 eV, or 13% of r²SCAN+rVV10's value. RPBE, without dispersion, has the same sign as r²SCAN+rVV10."}], "states": [{"state": "the saddle", "is": "a saddle", "energy_eV": 1.57, "lengths_Å": {"H118–O113": 1.16, "Mo112–H117": 1.82, "H117–H118": 1.19}, "angles_deg": {"H117–H118–O113": 134, "H118–H117–Mo112": 75}, "imaginary_wavenumber_per_cm": 1327, "bonded_neighbours_Å": {"Mo112": "O113 1.77, O97 2.17, H117 1.82, H118 1.89, F115 1.86, F114 1.94, F116 1.94", "O113": "H118 1.16, Mo112 1.77", "H117": "Mo112 1.82", "H118": "O113 1.16, Mo112 1.89"}, "bader_charges_e": {"Mo112": 2.58, "O113": -0.89, "H117": -0.32, "H118": 0.47, "sum over the atoms from the gas": 0.15}, "moments_muB": {"cell": 0.96, "Mo112": 0.83, "O113": -0.04, "H117": 0.0, "H118": 0.0}, "work_function_eV": 5.56, "dipole_e_Å": 0.19}, {"state": "the path's end", "is": "a minimum", "energy_eV": 0.7, "lengths_Å": {"H118–O113": 1.01, "Mo112–H117": 1.69, "H117–H118": 2.78}, "bonded_neighbours_Å": {"Mo112": "H117 1.69, O113 1.78, O97 2.23, F115 1.85, F116 1.92, F114 2.02", "O113": "H118 1.01, Mo112 1.78", "H117": "Mo112 1.69", "H118": "O113 1.01"}, "bader_charges_e": {"Mo112": 2.53, "O113": -1.04, "H117": -0.28, "H118": 0.67, "sum over the atoms from the gas": 0.39}, "moments_muB": {"cell": 0.97, "Mo112": 0.84, "O113": -0.03, "H117": 0.01, "H118": 0.0}, "work_function_eV": 5.75, "dipole_e_Å": 0.09}]}], "rates": {"about": "Rates are by transition-state theory, from each named method's energies on r²SCAN+rVV10's structures, with a value for each temperature. The spread is the range of the methods' logarithms. rev-vdW-DF2 and optB88-vdW are close kin, so their agreement shows little. Gases are ideal, with their translation, rigid rotation, symmetry number and spin. Calculated vibrations are r²SCAN+rVV10's harmonic ones, of the whole molecule and of the surface's light atoms that it engages. A small imaginary one counts as real, and any under 50 cm⁻¹ is raised to that. Estimated vibrations come from a rule of ours, which turns a gas's rigid motions into soft vibrations and is fitted to calculated ones, so their prefactors are only typical ones. On 919 calculated states, most of them outside that fit, it misses the free energy's thermal part by 12% on average (about 13-fold in a rate at 280 °C), and by far more with bulky ligands, so it's shifted to match a like calculated state where there is one. Where H₂ meets a precursor's fragment, the estimate for a top or an added product is instead the median of the like calculated ones, which misses those by 7% on average. Every site is taken to cover 0.2 nm², to match the calculated one, to ignore its neighbours and to trap each molecule that strikes it while it's empty. Desorption follows from that by detailed balance. “At once” marks a constant over kT/h, about 10¹³ s⁻¹, where this theory fails and no spread is given. A reaction's rate is how fast an unreacted site is converted for good, if that were its only reaction. A product can fall back until its by-product leaves, or until a further step uses it up, which is assumed to take a second. Only the time that a site spends unreacted is counted, so a rate can exceed that step's. The rate includes the wait for a molecule, so it can't exceed the collisions, and methods that all reach that limit may still differ on the barrier. Tunnelling, other conformers and a weakly bound molecule's free gliding are left out, so the spread isn't the whole error. These are single steps on an ideal face, and not rates of growth.", "celsius": [150, 250, 350, 450], "gas_pressure_Pa": 10, "log10_collisions_with_a_site_per_second": [5.3, 5.2, 5.2, 5.1], "the_whole_molecule": {"vibrations": "calculated", "entropy_of_adsorption_J_per_mol_K_at_250_C_and_1_bar": -66, "desorption": {"log10_prefactor_per_second_at_250_C": 12.4, "arrhenius_activation_energy_eV_at_250_C": {"r²SCAN+rVV10": 0.01, "rev-vdW-DF2": 0.02, "optB88-vdW": 0.04}, "log10_rate_constant_per_second": {"r²SCAN+rVV10": [12.3, 12.3, 12.3, 12.3], "rev-vdW-DF2": [12.2, 12.3, 12.3, 12.3], "optB88-vdW": [12.0, 12.1, 12.1, 12.1], "spread": [0.3, 0.2, 0.2, 0.2]}}, "log10_share_of_sites_taken_if_it_did_not_react": {"r²SCAN+rVV10": [-7.0, -7.1, -7.2, -7.2], "rev-vdW-DF2": [-7.0, -7.1, -7.1, -7.1], "optB88-vdW": [-6.7, -6.8, -6.9, -7.0], "spread": [0.3, 0.3, 0.3, 0.2]}}, "reactions": [{"equation": "MoOF₃* + H₂ → MoHOF₂* + HF", "vibrations": "calculated", "over_its_transition_state_from_the_bound_molecule": {"log10_prefactor_per_second_at_250_C": 10.1, "arrhenius_activation_energy_eV_at_250_C": {"r²SCAN+rVV10": 1.21, "rev-vdW-DF2": 1.26, "optB88-vdW": 1.31}, "log10_rate_constant_per_second": {"r²SCAN+rVV10": [-4.4, -1.6, 0.3, 1.6], "rev-vdW-DF2": [-5.0, -2.1, -0.1, 1.2], "optB88-vdW": [-5.5, -2.5, -0.5, 0.9], "spread": [1.1, 0.9, 0.8, 0.7]}}, "log10_reverse_rate_constant_per_second": {"r²SCAN+rVV10": [9.5, 9.9, 10.2, 10.5], "rev-vdW-DF2": [9.6, 10.0, 10.3, 10.5], "optB88-vdW": [9.4, 9.9, 10.2, 10.4], "spread": [0.2, 0.1, 0.1, 0.1]}, "desorption_of_its_by_product": {"log10_prefactor_per_second_at_250_C": 14.7, "arrhenius_activation_energy_eV_at_250_C": {"r²SCAN+rVV10": 0.24, "optB88-vdW": 0.19}, "log10_rate_constant_per_second": {"r²SCAN+rVV10": [11.9, 12.4, 12.8, 13.0], "rev-vdW-DF2": ["at once", "at once", "at once", "at once"], "optB88-vdW": [12.5, 12.9, "at once", "at once"]}}, "log10_chance_that_a_colliding_molecule_reacts_before_it_leaves": {"r²SCAN+rVV10": [-16.6, -13.9, -12.1, -10.7], "rev-vdW-DF2": [-17.2, -14.4, -12.4, -11.0], "optB88-vdW": [-17.5, -14.6, -12.6, -11.2], "spread": [0.9, 0.7, 0.5, 0.5]}, "log10_rate_per_site_per_second_if_it_were_the_only_reaction": {"r²SCAN+rVV10": [-11.4, -8.7, -6.9, -5.6], "rev-vdW-DF2": [-11.9, -9.2, -7.3, -5.9], "optB88-vdW": [-12.2, -9.4, -7.5, -6.1], "spread": [0.8, 0.7, 0.6, 0.5]}}, {"equation": "MoOF₃* + H₂ → MoHF₃(OH)*", "note": "By r²SCAN+rVV10 at 150 °C its product mostly falls back, so its rate rests on the assumed further step, and would be higher if that is quicker.", "vibrations": "calculated and estimated", "over_its_transition_state_from_the_bound_molecule": {"log10_prefactor_per_second_at_250_C": 10.0, "log10_rate_constant_per_second": {"r²SCAN+rVV10": [-9.6, -5.9, -3.4, -1.5], "rev-vdW-DF2": [-10.2, -6.3, -3.7, -1.8], "optB88-vdW": [-11.0, -7.0, -4.3, -2.3], "spread": [1.4, 1.1, 0.9, 0.8]}}, "log10_rate_per_site_per_second_if_it_were_the_only_reaction": {"r²SCAN+rVV10": [-20.7, -18.7, -17.4, -16.5], "rev-vdW-DF2": [-21.4, -19.3, -17.9, -16.9], "optB88-vdW": [-21.7, -19.5, -18.1, -17.1], "spread": [1.0, 0.8, 0.7, 0.6]}}]}, "notes_on_the_results": {"doubts": ["The fragment is taken as given. By r²SCAN+rVV10 at 250 °C and 10 Pa it forms at 10^4.2 s⁻¹ for each site."]}, "run_times": ["r²SCAN+rVV10 relaxation, with the learned potential PET-MAD choosing the steps, 8 runs (116 to 118 atoms): 338 to 1,170 s each on 32 vCPUs (AMD EPYC, Intel Xeon).", "r²SCAN+rVV10 single point, with a search for lower electronic states, 14 runs (116 to 118 atoms): 234 to 820 s each on 32 vCPUs (AMD EPYC, Intel Xeon).", "r²SCAN+rVV10 relaxation of a molecule in the DFT code, with the learned potential PET-MAD choosing the steps, 2 runs (2 atoms): 11 to 14 s each on 8 vCPUs (AMD EPYC).", "r²SCAN+rVV10 single point of a molecule in the DFT code, with a search for lower electronic states, 2 runs (2 atoms): 14 s each on 8 vCPUs (AMD EPYC).", "search for the step's paths with the learned potential PET-MAD and D3(BJ), 2 runs (118 atoms): 673 to 2,424 s each on 16 vCPUs (Intel Xeon).", "r²SCAN+rVV10 search for saddles and their ends in the DFT code, with the learned potential PET-MAD choosing the steps, 2 runs (118 atoms): 3,346 to 3,353 s each on 32 vCPUs (AMD EPYC).", "anneals by molecular dynamics, and relaxations with a learned potential, and not DFT, 2 runs (116 to 118 atoms): 57 to 63 s each on one shared H100.", "rev-vdW-DF2 single point of a molecule in the DFT code, with a search for lower electronic states, 2 runs (2 atoms): 11 to 28 s each on 8 vCPUs (AMD EPYC).", "optB88-vdW single point of a molecule in the DFT code, with a search for lower electronic states, 2 runs (2 atoms): 9 to 30 s each on 8 vCPUs (AMD EPYC).", "RPBE single point of a molecule in the DFT code, with a search for lower electronic states, 2 runs (2 atoms): 6 to 17 s each on 8 vCPUs (AMD EPYC).", "rev-vdW-DF2 single point, with a search for lower electronic states (116 atoms): 253 s on 32 vCPUs (AMD EPYC).", "optB88-vdW single point, with a search for lower electronic states (116 atoms): 339 s on 32 vCPUs (AMD EPYC).", "RPBE single point, with a search for lower electronic states (116 atoms): 230 s on 32 vCPUs (AMD EPYC).", "rev-vdW-DF2 single points on 4 structures in the DFT code, with a search for lower electronic states (118 atoms): 874 s on 32 vCPUs (AMD EPYC).", "optB88-vdW single points on 4 structures in the DFT code, with a search for lower electronic states (118 atoms): 765 s on 32 vCPUs (AMD EPYC).", "RPBE single points on 4 structures in the DFT code, with a search for lower electronic states (118 atoms): 644 s on 32 vCPUs (AMD EPYC).", "rev-vdW-DF2 single points on 3 structures in the DFT code, with a search for lower electronic states (118 atoms): 782 s on 32 vCPUs (AMD EPYC).", "optB88-vdW single points on 3 structures in the DFT code, with a search for lower electronic states (118 atoms): 637 s on 32 vCPUs (AMD EPYC).", "RPBE single points on 3 structures in the DFT code, with a search for lower electronic states (118 atoms): 558 s on 32 vCPUs (AMD EPYC).", "r²SCAN+rVV10 force constants by finite differences in the DFT code, 6 runs (116 to 118 atoms): 692 to 1,809 s each on 32 vCPUs (AMD EPYC, Intel Xeon).", "r²SCAN+rVV10 force constants by finite differences in the DFT code, 2 runs (2 atoms): 23 to 34 s each on 8 vCPUs (AMD EPYC)."]}